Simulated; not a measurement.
{"formula": "Lu2MnS4", "space_group": "Fd-3m", "property": "magnetic ground state among collinear orders", "method": {"name": "r²SCAN", "program": "dft", "known_error": "On insulators without a U in our tests, it told rightly whether a magnet has a net moment or is an antiferromagnet in 124 of 135, missed measured ordered moments by 0.4 μB on average, and gave an order to 9 of 22 that really have none. Its competing phases and elements may have used one too. Put on one zero, their energies agreed within 0.13 meV per atom in nine of ten, but about one magnetic run in fifty ended in another state."}, "notes": ["The moments are spins alone, and a site's is that within a sphere whose radius is about 0.4 of its atom's shortest bond."], "caution": "Some of these results are doubtful; see the notes after them.", "structure": {"origin_choice": 2, "cell": {"a": 10.899}, "sites": [["Lu", "16c", 0, 0, 0], ["Mn", "8b", 0.375, 0.375, 0.375], ["S", "32e", 0.2453, 0.2453, 0.2453]], "relaxed_in": "r²SCAN", "starting_structure": "a measured one from the Crystallography Open Database"}, "values": {"magnetic_order": "antiferromagnetic", "kind_of_order_is_decided_in_this_method": true, "net_moment_μB_per_formula_unit": 0.0, "site_moments_μB": {"Mn": [4.28, -4.28]}, "list_of_orders": [{"order": "the ground state's order (spins opposed in half of the Mn–Mn pairs at 4.72 Å)", "energy_meV_per_magnetic_atom": -5.9}, {"order": "spins opposed in 1/4 of the Mn–Mn pairs at 4.72 Å", "energy_meV_per_magnetic_atom": -5.4}, {"order": "spins opposed in 3/4 of the Mn–Mn pairs at 4.72 Å", "energy_meV_per_magnetic_atom": -3.8}, {"order": "spins opposed in all of the Mn–Mn pairs at 4.72 Å", "energy_meV_per_magnetic_atom": -2.3}, {"order": "parallel spins", "energy_meV_per_magnetic_atom": 0}]}, "ground_state": {"method": "r²SCAN", "program": "dft", "energy_above_hull_meV_per_atom": 0}, "notes_on_the_results": {"notes": ["By their coarse meshes of k-points, the list's energies can be several meV off.", "Spins are opposed in half of the Mn–Mn pairs at 4.72 Å. The spins form alternating (110) layers, 3.9 Å apart.", "This is the lowest state found from five collinear starts. The list's distances and energies, per Mn, are from rougher runs with fewer k-points, on the structure relaxed from parallel spins. With the full k-points, and relaxed only where that promised a gain, this state lies 5.8 meV per Mn below parallel spins. Relaxing this order promised next to no gain, so its structure is the one to which the parallel start relaxed.", "Without a U, the gap in r²SCAN of a compound with moments on an open d shell can be several times too narrow."]}}